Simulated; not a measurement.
{"defect": "a dangling bond on Si, backed by three C", "passivant": "H", "place": "0.8 Å into the 4H-SiC from interface 1, the Si face, (0001), of 4H-SiC under SiO₂", "stack": "SiO₂ on the polar faces of 4H-SiC", "series": ["one dangling bond's passivants (at H183, a dangling bond on Si, backed by three C) in a stack of SiO₂ on the polar faces of 4H-SiC, by the passivant", "H on the dangling bonds in a stack of SiO₂ on the polar faces of 4H-SiC"], "model": "The clean cell has 282 atoms and is 11.1 × 11.1 Å in the plane. It repeats 15 Å of 4H-SiC and 11 Å of amorphous SiO₂, with no vacuum. In the plane the 4H-SiC has r²SCAN's lattice constant (a = 3.078 Å). The film is one small, fully bonded network of about 2.2 g/cm³, which stands in for the glass. Interface 1 has 11 Si–O bonds to the film, with one C adatom on three Si. Interface 2 has eight C–Si and three C–O bonds to the film. The cell is one of 48 networks that were annealed by switching bonds under a model of springs, with eight H atoms on chosen sorts of site. The learned potential PET-MAD relaxed the lowest, and r²SCAN chose among eight for a low energy, a clean gap, a small field in the channel and a usual density. The cell was aged until 47 anneals and pushes with PET-MAD proposed nothing that r²SCAN put 0.01 eV lower. r²SCAN then relaxed its atoms and its period. A real interface has many local structures, and this is only one.", "method": "Plane-wave PAW DFT in our DFT code, with waves that fade out about a cutoff of 510 eV and end at 561, the one k-point (¼, ¼, ¼) and 0.01 eV of Gaussian smearing. The meta-GGA r²SCAN and the screened hybrid HSE06 each relaxed all the atoms, at a fixed lattice. The learned potential PET-MAD, which knows no charge, relaxed 12 starts of the bare defect and 13 with the passivant, and proposed their forms. Rough neutral single points, and then the relaxed states' orbitals, suggested which charges could be stable with the Fermi level between about -1.6 and 4.7 eV on HSE06's scale below. No charge past ±4 was tried, nor past ±2 in a cell that differs from the clean one only by an O atom or an added H. r²SCAN relaxed the likeliest forms, and any that were built by rule, with the charge +1, 0 or −1 when bare and +2, +1 or 0 with the passivant. In each charge that the passivated one held, it also relaxed any new form among the lowest two that another learned potential found from those forms and 32 or more distortions. HSE06 relaxed the lowest of them, and further starts. Each charge's lowest state was then solved again with a free spin and a search for lower electronic states. A charge counts only if it stays at the defect, and its periodic images are removed by this study's own solution of Komsa and Pasquarello's model for layered dielectrics. The single points are only of the charges that HSE06 holds. So small a cell can't show a shallow level. A layer's band edges are calculated apart, in the same functional on a k-mesh, and lined up by the potential at its inner atoms. They are the bulk material's, and lack a thin layer's confinement, though a monolayer's are those of the lone sheet. A crystal's have r²SCAN's shift from spin–orbit coupling, which nothing else has, and a glass's lie in the tails of its bands. No energy has vibrations or temperature.", "known_errors": "Against 10 measured activation energies of H₂'s reaction with dangling bonds and of the H's loss, with zero-point terms, HSE06 was 0.35 eV off on average (16% of their size). That missed our marks, but beat predicting no change between like cases. The others' mean misses were: HISS 0.36 eV (17%), r²SCAN 0.39 eV (18%). At the Si and Ge of a channel, its barriers counted from H₂ in the gas were on average 0.33 eV too low (21%), and its energies to free an H atom 0.48 eV too high (18%). Some of the measured barriers count from H₂ dissolved in the oxide, which could move that first error by 0.1 eV (6%) either way. Those are all in Si, SiGe, SiC or SiO₂, and no other material's, passivant's or step's energy was checked. r²SCAN's anharmonic X–H stretches were on average 2.6% from 12 measured ones, some of them on free surfaces. That failed our check, as it did no better between like cases than predicting no change. Against 10 measured levels of dangling bonds at Si and SiC under SiO₂, HSE06 was 0.58 eV off on average (28% of the gap). That failed our check, as it did no better between like cases than predicting no change. On Si its +1/0 levels were on average 0.31 eV too low (28%), and its 0/−1 levels 0.13 eV too high (12%). On SiC those of a C adatom over a second-layer C, which may not be the measured centre, were 2.01 eV too high (62%). On the hollow site, which was tried afterwards, its +1/0 level was 0.43 eV too low (13%), and its 0/−1 level 0.92 eV too high (28%). Against 46 measured levels of main-group defects in bulk crystals, placed in the middle of such stacks' channels, HSE06 gave a value for 43, and was 0.13 eV off on average (7% of the gap). That missed our marks, but beat predicting no change between like cases. Against 24 measured levels of transition metals placed likewise, HSE06 was 0.18 eV off on average (13% of the gap). That passed our check. Against 9 measured levels in insulators, which are less surely assigned, HSE06 gave a value for 7, and was 0.54 eV off on average (8% of the insulator's calculated gap), mostly too low. That missed our marks, but beat predicting no change between like cases. Against 36 measured valence offsets at insulators, HSE06 was 0.73 eV off on average (36% of their size), mostly too low. That missed our marks, but beat predicting no change between like cases. HSE06's isotropic hyperfine couplings were a median of 22% from 9 measured ones. That missed our marks, but beat predicting no change between like cases. This stack's HSE06 barrier for holes from 4H-SiC into amorphous SiO₂, at its (0001) face, is 0.64 eV (23%) under the median of 4 laboratories' measurements, which span 1.1 eV. This stack's HSE06 barrier for electrons from the valence edge of 4H-SiC into amorphous SiO₂, at its (0001) face, is 0.72 eV (12%) under one laboratory's measurement. A 4×4 k-mesh moved r²SCAN's formation energies of seven defects by up to 0.03 eV (about 1%) in a stack on Si that is 12 Å wide, and a Si vacancy's by 0.18 eV (about 5%) in one of 11 Å. The search for forms had one round unless the method says two, and it can miss a lower one, above all in a glass. After one round, a harder search put some charge over 0.1 eV lower in r²SCAN in 18 of 70 random defects, by 0.55 eV on average (19% of those formation energies) and up to 1.3. After two, a third round did so in 8 of 50 others, by 0.47 eV on average (23% of those formation energies) and up to 1.0. A state with fewer than two unpaired electrons had our DFT code's light search for lower electronic states, and its standard one lowered none of 180 such states. In 139 defects, VASP's r²SCAN levels on the same structures differed by 0.02 eV on average (0.8% of the first layer's HSE06 gap). In 73 cases drawn at random, a wider search from another seed found a passivated form over 0.1 eV lower in r²SCAN for 21, by up to 3.44 eV (74% of its binding energy). In 69 cases, VASP's r²SCAN binding energy on the same structures differed by 0.03 eV on average (0.5%).", "notes": ["The passivated site is the clean stack's own, which was built round this H.", "In each charge the search preferred forms in which the passivant stays as a cap on that atom. One with other bonds can be lower.", "The lone interstitial: In HSE06's charge +1 it brings the new bonds Si87–H283 and C102–H283. In HSE06's charge −1 it brings the new bonds Si76–H283, Si81–H283, Si87–H283 and Si116–H283.", "With the passivant: Other charges were tried only in r²SCAN, which gave none that HSE06 took up. This cell can't show a shallow level."], "conventions": "Edges, levels and orbitals count from each functional's own valence edge of 4H-SiC, where that layer comes nearest to the bare defect, though a lone interstitial inside that layer counts from the edge at its own place. A built-in field makes that edge vary with depth, which moves any energy that changes the charge. A binding energy is what it takes to remove the passivant, and a reaction energy is negative where passivation gives energy off. An energy at an edge or at mid-gap has the Fermi level there in 4H-SiC, and each defect in its lowest held charge. Atoms keep their numbers in the clean stack, added ones follow those, and z runs across the layers. Each near atom is at its periodic image nearest the defect, so a bond may cross the cell's edge. An IAO charge is an atom's charge in our DFT code's intrinsic atomic orbitals.", "band_edges_eV": {"HSE06": {"4H-SiC": {"valence": 0.0, "conduction": 3.13}, "amorphous SiO₂": {"valence": -2.17, "conduction": 5.3}}, "HISS": {"4H-SiC": {"valence": 0.0, "conduction": 3.67}, "amorphous SiO₂": {"valence": -2.55, "conduction": 5.99}}, "TASK": {"4H-SiC": {"valence": 0.0, "conduction": 2.96}, "amorphous SiO₂": {"valence": -2.02, "conduction": 6.48}}, "r²SCAN": {"4H-SiC": {"valence": 0.0, "conduction": 2.6}, "amorphous SiO₂": {"valence": -1.76, "conduction": 4.6}}, "G₀W₀ from HSE06, in the bulk crystal, on HSE06's scale, with no like correction to the defect's levels": {"known_error": "G₀W₀'s edges aren't shown to be better than the hybrids'. It has no vertex terms or vibrations, its gap of Si is 1.41 eV, or 26% over the 1.12 measured at room temperature, and a start from r²SCAN made seven crystals' gaps 6 to 15% narrower.", "4H-SiC": {"valence": -0.68, "conduction": 3.01}}}, "binding_energy_eV": {"against a free H atom": {"with both in charge 0": {"HSE06": 3.61, "HISS": 3.71, "r²SCAN": 3.64}, "at the valence edge": {"HSE06": 1.89, "HISS": 1.71, "r²SCAN": 2.38}, "at mid-gap": {"HSE06": 3.46, "HISS": 3.55, "r²SCAN": 3.64}, "at the conduction edge": {"HSE06": 3.53, "HISS": 3.57, "r²SCAN": 3.64}}, "against interstitial H, as found at one place 7.0 Å into the 4H-SiC": {"at the valence edge, where HSE06 gives that the charge +1": {"HSE06": 0.22, "r²SCAN": 1.03}, "at mid-gap, where HSE06 gives that the charge +1": {"HSE06": 3.35, "r²SCAN": 3.6}, "at the conduction edge, where HSE06 gives that the charge −1": {"HSE06": 2.31, "r²SCAN": 2.48}}}, "reaction_energy_at_mid-gap_eV": {"exchanging atoms with H₂ molecules": {"HSE06": -1.2, "HISS": -1.29, "r²SCAN": -1.31}}, "effect on the gap of 4H-SiC": {"bare, it has a deep level in the gap; with the passivant, it is neutral across the gap": ["HSE06", "HISS", "r²SCAN"]}, "lowest_held_charges_as_the_Fermi_level_rises_through_that_gap": {"bare": {"HSE06": ["+1", "0", "−1"], "HISS": ["+1", "0", "−1"], "TASK": ["+1", "0"], "r²SCAN": ["+1", "0"]}, "passivated": {"HSE06": ["0"], "HISS": ["0"], "r²SCAN": ["0"]}}, "charge_transition_levels_eV": {"bare": {"+1/0": {"HSE06": 1.72, "HISS": 1.99, "TASK": 1.47, "r²SCAN": 1.26}, "0/−1": {"HSE06": 3.05, "HISS": 3.54, "TASK": 2.97, "r²SCAN": 2.67}}, "passivated": "No deep level was found."}, "agreement_of_the_functionals": {"spread_of_the_binding_energy_at_mid-gap": "0.18 eV, or 5% of HSE06's binding energy", "all_give_the_reaction_with_the_elements_one_sign": true, "all_give_one_effect_on_the_gap": true}, "bare_at_mid-gap_in_HSE06": [{"charge": "+1", "net_spin_moment_mu_B": 0, "atoms": [{"atom": "Si171", "bonds_angstrom": {"C156": 1.813, "C155": 1.817, "C153": 1.822}, "bond_angles_degrees": [116.4, 117.7, 119.1], "iao_charge": 1.18, "iao_charge_in_the_clean_stack": 0.9}], "largest_move_of_a_host_atom_angstrom": {"within 5 Å": 0.38, "beyond": 0.14}, "localised_orbitals": [{"eV": 2.19, "spin": "both", "filling": 0.0, "share_on_the_near_atoms": 0.81, "largest_shares": {"Si171": 0.39}}], "included_correction_for_periodic_images_eV": 0.1}], "passivated_in_HSE06": [{"charge": "0", "net_spin_moment_mu_B": 0, "atoms": [{"atom": "Si171", "bonds_angstrom": {"H183": 1.458, "C156": 1.883, "C153": 1.886, "C155": 1.901}, "bond_angles_degrees": [103.2, 107.4, 108.7, 112.1, 112.4, 112.9], "iao_charge": 0.9, "iao_charge_in_the_clean_stack": 0.9}, {"atom": "H183", "bonds_angstrom": {"Si171": 1.458}, "iao_charge": -0.11, "iao_charge_in_the_clean_stack": -0.11}], "distances_across_the_defect_angstrom": {"Si171–H183": 1.46}, "largest_move_of_a_host_atom_angstrom": {"within 5 Å": 0.0, "beyond": 0.0}, "included_correction_for_periodic_images_eV": 0.0, "near_atoms_angstrom": {"Si171": [0.08, -0.04, -0.72], "H183": [-0.08, 0.04, 0.72], "C153": [-1.63, -0.58, -1.32], "C156": [0.54, 1.69, -1.32], "C155": [1.44, -1.25, -1.26], "O264": [1.1, -0.36, 2.47], "O241": [1.98, 1.83, 1.03], "O226": [0.65, -2.62, 1.04], "Si179": [-2.84, 0.71, -0.77], "Si168": [0.9, -2.91, -0.58], "Si174": [2.21, 2.11, -0.58], "Si172": [-0.72, 2.94, -0.73], "O277": [-2.9, 0.84, 0.86], "Si220": [1.73, 1.14, 2.49], "O225": [-0.67, 3.11, 0.91], "Si211": [1.06, -1.97, 2.48], "Si138": [-1.6, -0.54, -3.22], "Si141": [0.56, 1.69, -3.2], "Si140": [1.42, -1.26, -3.16]}}], "hydrogen's_vibrations_in_r²SCAN": {"charge": "0", "stretches_with_only_that_bond's_atoms_moving_per_cm": [{"bond": "Si171–H183", "length_angstrom": 1.458, "with_H": {"harmonic": 2382, "anharmonic_fundamental": 2323}, "with_D": {"harmonic": 1714, "anharmonic_fundamental": 1683}}], "harmonic_modes_of_its_H_with_all_other_atoms_held_per_cm": [789, 853, 2351], "their_zero_point_energy_eV": {"H": 0.248, "D": 0.175}}, "charges_tried_and_not_held_with_the_passivant": {"r²SCAN": {"+2": "a hole lay in the stack's own filled states, wholly or in part", "+1": "a hole lay in the stack's own filled states, wholly or in part"}}, "run_times": ["r²SCAN relaxation in our DFT code, 27 runs (281 to 283 atoms): 48 to 206 s each on 16 vCPUs (AMD EPYC).", "search of the defect's forms with the learned potential PET-MAD, 4 runs (281 to 283 atoms): 350 to 900 s each on 16 vCPUs (AMD EPYC).", "r²SCAN single point with a search for lower states in our DFT code, 6 runs (281 to 283 atoms): 88 to 117 s each on 16 vCPUs (AMD EPYC).", "r²SCAN rough single points on the proposed forms in our DFT code, 10 runs (281 to 283 atoms): 55 to 120 s each on 16 vCPUs (AMD EPYC).", "r²SCAN single point with a search for lower states in our DFT code, 2 runs (281 to 282 atoms): 14 to 15 s each on one H200.", "HSE06 relaxation in our DFT code, 8 runs (281 to 283 atoms): 184 to 437 s each on 16 vCPUs (AMD EPYC).", "HSE06 single point with a search for lower states in our DFT code, 8 runs (281 to 283 atoms): 28 to 42 s each on one H200.", "HSE06 relaxation in our DFT code, 2 runs (281 to 283 atoms): 15 to 26 s each on one H100.", "HISS single point with a search for lower states in our DFT code, 2 runs (281 atoms): 53 to 61 s each on one H100.", "HISS single point with a search for lower states in our DFT code, 3 runs (281 to 282 atoms): 53 to 57 s each on one H200.", "TASK single point with a search for lower states in our DFT code, 3 runs (281 to 282 atoms): 84 to 191 s each on 16 vCPUs (AMD EPYC).", "TASK single point with a search for lower states in our DFT code (281 atoms): 15 s on one H200.", "relaxations with a learned potential, and not DFT, 7 runs (282 to 283 atoms): 7 to 13 s each on one shared H100.", "HSE06 relaxation in our DFT code (282 atoms): 13 s on one H200.", "r²SCAN displacements of hydrogen in our DFT code (282 atoms): 208 s on 16 vCPUs (AMD EPYC)."]}